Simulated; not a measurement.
{"title": "Selective deposition: MoCl₅ [molybdenum pentachloride] on a layer of the inhibitor SiMe₂(NMe₂)₂ [bis(dimethylamino)dimethylsilane] on amorphous Al₂O₃ with 7.2 OH per nm²", "layer": {"each_molecule_binds_by": "SiMe₂(NMe₂)₂ + H* → SiC₄H₁₂N* + C₂H₇N", "molecules_in_the_full_cell": 2, "molecules_per_nm2": 1.8, "note": "The layer is taken as given here, whether or not it would form and last at a process's temperature."}, "notation": "A star marks what is bound to the surface, and an inhibitor's group is written as its formula in square brackets.", "series": [{"series": "Selective deposition: MoCl₅ [molybdenum pentachloride] on a layer of SiMe₂(NMe₂)₂ [bis(dimethylamino)dimethylsilane] on each surface", "what_changes": "the surface"}, {"series": "Selective deposition: each precursor on a layer of SiMe₂(NMe₂)₂ [bis(dimethylamino)dimethylsilane] on amorphous Al₂O₃ with 7.2 OH per nm²", "what_changes": "the precursor"}, {"series": "Selective deposition: MoCl₅ [molybdenum pentachloride] on a layer of each inhibitor on amorphous Al₂O₃ with 7.2 OH per nm²", "what_changes": "the inhibitor"}], "method": {"slab": "The slab was cut from a glass that the learned potential PET-MAD-S 1.6 quenched from the melt, and that r²SCAN+rVV10 relaxed to zero stress. Its lower part is held, and carries three split water molecules. That potential placed the water, and annealed the slab, and r²SCAN+rVV10 then chose among several forms. Learned potentials proposed the layer's packing. For this record DFT relaxed all but the 52 held atoms of the slab's 145 (Al₃₆Si₂C₈H₃₆N₂O₆₁), in a periodic cell of 10.36 by 10.70 Å at 90° (1.11 nm²) that is 30 Å high. Those atoms and that height are the full layer's.", "dft": "Plane-wave PAW DFT, with a cutoff of 540 eV (around which the plane waves fade out), the Γ point alone, Gaussian smearing of 0.01 eV and a dipole correction. Each gas is one molecule in a box, at the same cutoff. Structures were converged on r²SCAN+rVV10's own forces, to 0.05 eV/Å, or at worst 0.1, unless a doubt says otherwise, by our optimiser, in which a learned potential only chooses the next point. Each energy is then a single point with a search for lower electronic states, magnetic ones included. The values in HSE06-D3(BJ), optB88-vdW and rev-vdW-DF2 are such single points on r²SCAN+rVV10's structures, and not those methods' own minima or saddles.", "search": "The structures were proposed by the potential PET-MAD (PET-MAD-S 1.6, learned from r²SCAN without spin), with D3(BJ) added. For binding, the whole precursor was dropped on the layer from up to 32 starts, and the lowest were briefly annealed with the layer. A reaction's own start counts as bound too, unless the potential's way in to it has a hump that would hinder it. A lower start behind such a hump is noted, or listed as a reaction if it binds by over 1.8 eV. Each search's energies count from the lowest, in DFT, of a few forms of the layer alone, among them any lower one that it had itself made. These reactions were searched, unless a note says otherwise: up to three sorts with the face itself, at the roomiest places that the layer leaves, and the likeliest of a few sorts of attack on the inhibitor. For each, the precursor was lowered into the layer from up to 32 starts, held with its bonds half made, and annealed. The lowest structures were climbed to saddles, or scanned along those bonds. Where the top was low, the precursor was also drawn back out by stages, to look for a higher point on its way in. DFT then converged the best path's top and its products, but didn't follow the path between them. A saddle has a negative curvature in DFT along the reacting bonds, and may have soft unstable motions besides. Where none was reached, the top is a structure that springs held, without the springs' energy, which can lie above or below the true saddle. Where the way in has a top too, the values are for the one whose free energy at 500 K is estimated to be higher, and each rate takes whichever is higher by its own method and temperature. A second learned potential also annealed some of the best structures, and its structure is used where DFT found that clearly lower. A lower pose or path, or another reaction altogether, may exist.", "states": "All of these are r²SCAN+rVV10's, unless a key names another method. An atom's number is its place in the cell, and a bonded neighbour is any atom within about 1.3 times the sum of the covalent radii, which at a saddle can be a mere contact. Energies count from the surface before the step, with any arriving gas far away. Atoms' moments are Hirshfeld's. A slab's gap and edges are those of the whole thin slab at its k-points, surface states and underside included, so they aren't the material's own. The dipole is the whole cell's, and is positive where its positive end is on top. The room above a site is the mean distance to the inhibitors' nearest heavy atom from points 1.5, 3 and 4.5 Å above it, each counted up to 6 Å. Positions are those of the precursor and the atoms that hold it, with the vacuum along +z.", "rates": "Rates are by transition-state theory, from each named method's energies on r²SCAN+rVV10's structures, with a value for each temperature. The spread is the range of the methods' logarithms. rev-vdW-DF2 and optB88-vdW are close kin, so their agreement shows little. Gases are ideal, with their translation, rigid rotation, symmetry number and spin. Calculated vibrations are r²SCAN+rVV10's harmonic ones, of the whole molecule and of the surface's light atoms that it engages. A small imaginary one counts as real, and any under 50 cm⁻¹ is raised to that. Vibrations from the clean face are r²SCAN+rVV10's harmonic ones for the same sort of state without the inhibitor, so they leave out any entropy that crowding takes. Estimated vibrations come from a rule of ours, which turns a gas's rigid motions into soft vibrations and is fitted to calculated ones, so their prefactors are only typical ones. On 919 calculated states, most of them outside that fit, it misses the free energy's thermal part by 12% on average (about 13-fold in a rate at 280 °C), and by far more with bulky ligands, so it's shifted to match a like calculated state where there is one. Every site is taken to cover 0.2 nm², to match the calculated one, to ignore its neighbours and to trap each molecule that strikes it while it's empty. Desorption follows from that by detailed balance. “At once” marks a constant over kT/h, about 10¹³ s⁻¹, where this theory fails and no spread is given. A reaction's rate is how fast an unreacted site is converted for good, if that were its only reaction. A product can fall back until its by-product leaves, or until a further step uses it up, which is assumed to take a second. Only the time that a site spends unreacted is counted, so a rate can exceed that step's. The rate includes the wait for a molecule, so it can't exceed the collisions, and methods that all reach that limit may still differ on the barrier. Tunnelling, other conformers and a weakly bound molecule's free gliding are left out, so the spread isn't the whole error. These are single steps on an ideal face, and not rates of growth. An unbonded top on the way in has a loose molecule's estimate, plus 0.14 eV at 500 K, which is the mean excess of six such tops' own vibrations on oxides."}, "known_errors": ["This method's transition states missed our check against measurements: r²SCAN+rVV10 put 18 of 19, mostly of small molecules on silicon and metals, lower against the gas than experiments do, and was off by 0.38 eV on average (76% of their mean size, or 3.7 decades in a rate at 250 °C), and rev-vdW-DF2 by 0.30 eV (59%). A second check judged r²SCAN+rVV10's mean errors by pass marks that we fixed beforehand. Its measurements are mostly of small molecules, and its desorptions mostly of weakly bound ones, near 200 K. The 55 free-energy barriers to desorption from metals were 22% off, mostly too high, which passes, but is no better than guessing one value for all (rev-vdW-DF2 was 30% off, mostly too low, and misses). Without Au and Ag r²SCAN+rVV10's error is 32%, which would miss. The 31 on bare oxides and graphite were 18% off, which passes (rev-vdW-DF2 was 29% off, and misses). The 20 prefactors of desorption were 1.5 decades off, mostly too high, which only just passes, but is no better than guessing one value for all. The 16 free-energy barriers to a first reaction on metals were 26% off, mostly too low, which misses (rev-vdW-DF2 was 26% off, mostly too low, and misses). The 14 free-energy barriers to a layer's decomposition on metals were 51% off, mostly too high, which misses, and is no better than guessing one value for all (rev-vdW-DF2 was 50% off, and misses). The worst was four times too high, in a perfect layer that left its fragments no free site, and 3 more layers gave no value. The 10 chances that a precursor reacts at a collision were 4.2 decades off, too high in 8, which misses, and is no better than guessing one value for all (rev-vdW-DF2 was 4.0 decades off, too high in 8, and misses). About half of those references are our estimates from the dose that saturates a face, whereas the calculation is for its best site. The 12 chances that H₂ or CH₄ reacts at a collision with a metal were 1.6 decades off, too high in 12, which passes (rev-vdW-DF2 was 1.0 decades off, too high in 10, and passes). The 43 full layers' densities were 27% off, which misses. On metals the outcome was right for 42 of 43 molecules that react on heating, and 18 of 27 that leave whole, which misses. Another 5 of its slowest cases hadn't ended. No rate was checked for a precursor of Mo, Ru or Hf, on a native oxide, or for any precursor on a layer.", "The layer is one packing in a small periodic cell, on an ideal slab, and a missing molecule repeats in every cell. A real layer has a range of gaps, and boundaries and dirt, and can spread aside to make room. A co-reactant can also change it, as by hydrolysing a silane's remaining ligands. So these numbers don't say whether a real film grows. No barrier in a layer has been checked against a measurement.", "Forty cases on layers were searched again, from another seed and with twice the effort. In r²SCAN+rVV10, 76 bound states moved by 0.06 eV on average (5% of the binding), and three were lower by 0.2 to 0.9 eV. 126 reactions' tops moved by 0.15 eV (13% of their mean distance from the gas's level): 12 were lower by 0.2 to 1.3 eV, and 14 higher by 0.2 to 1.0. So the fastest rate at 250 °C moved over a hundredfold on 17 of 75 faces. Both searches share their potentials and their rules for sites, and can miss the same path.", "Outside the rates, energies are electronic ones, extrapolated to no smearing, with no zero-point, thermal or entropy terms and no spin–orbit coupling. They hold for this slab and coverage, and the slab's size wasn't varied for this case.", "These are calculated steps on ideal slabs, and no forecast of whether or where a film grows, even where the methods agree. A rule that we built on such steps called 22 of 50 published cases of selective deposition rightly (44%), where always saying “no selectivity” gets 25.", "The Al₂O₃ slab isn't in its lowest form. The values here count from the slab as it was prepared, unless they say otherwise."], "doubts": ["This is one patch of 1.1 nm² of one glass, whose sites differ from each other and from other patches'."], "on_the_full_layer": {"the_layer_alone": {"room_above_the_roomiest_site_Å": 3.2, "gap_eV": {"r²SCAN+rVV10": 3.34, "HSE06-D3(BJ)": 4.23}, "band_edges_from_the_vacuum_eV": {"r²SCAN+rVV10": {"highest_filled": -5.26, "lowest_empty": -1.92}, "HSE06-D3(BJ)": {"highest_filled": -5.93, "lowest_empty": -1.69}}, "dipole_e_Å": -0.13}, "binding": {"value": {"quantity": "adsorption energy of the whole precursor, which is negative where it binds", "eV": {"r²SCAN+rVV10": -0.68, "HSE06-D3(BJ)": -0.66, "optB88-vdW": -0.84, "rev-vdW-DF2": -0.62}, "agreement": "The slab's 4 methods with dispersion agree on the sign, and span 0.22 eV, or 32% of r²SCAN+rVV10's value."}, "held_by": "no bond or hydrogen bond, going by distances", "shortest_distances_Å": {"its Cl to an inhibitor's H": 2.53}, "height_of_its_Mo_above_the_undisturbed_layer's_highest_heavy_atom_Å": 1.8, "bader_charge_of_the_bound_molecule_e": -0.29, "notes_on_the_results": {"doubts": ["The whole precursor binds more strongly once it has entered between the inhibitors, which is listed as a reaction."]}}, "reactions": [{"sort": "scission of its Mo–Cl bond", "equation": "MoCl₅ → MoCl₄* + Cl*", "outcome": "Its products didn't keep their bonds as DFT relaxed them."}, {"sort": "exchange of its Cl with the face's O–H", "equation": "O–H* + MoCl₅ → O–MoCl₄* + HCl"}, {"sort": "an attack across the Si–O bond that anchors the inhibitor", "equation": "O–[C₄H₁₂NSi]* + MoCl₅ → O–MoCl₄* + [C₄H₁₂NSi]Cl", "outcome": "DFT converged a saddle. On the way in between the inhibitors, the potential found no hump that lay above both its own top of the reaction and a level 1.1 eV under the gas.", "doubts": ["Some of these results are doubtful; see the notes after them."], "values": [{"quantity": "energy of the saddle, from the layer and the gas apart", "eV": {"r²SCAN+rVV10": 0.37, "HSE06-D3(BJ)": 0.21, "optB88-vdW": 0.25, "rev-vdW-DF2": 0.49}, "agreement": "The slab's 4 methods with dispersion agree on the sign, and span 0.28 eV, or 76% of r²SCAN+rVV10's value."}, {"quantity": "barrier, from the bound precursor to the saddle", "eV": {"r²SCAN+rVV10": 1.04, "HSE06-D3(BJ)": 0.87, "optB88-vdW": 1.08, "rev-vdW-DF2": 1.11}, "agreement": "The slab's 4 methods with dispersion span 0.24 eV, or 23% of r²SCAN+rVV10's value."}, {"quantity": "reaction energy with all the products on the surface, from the layer and the gas apart", "eV": {"r²SCAN+rVV10": -1.2, "HSE06-D3(BJ)": -1.52, "optB88-vdW": -1.28, "rev-vdW-DF2": -1.07}, "agreement": "The slab's 4 methods with dispersion agree on the sign, and span 0.45 eV, or 37% of r²SCAN+rVV10's value."}, {"quantity": "reaction energy with its last product in the gas, from the layer and the gas apart", "eV": {"r²SCAN+rVV10": -0.78, "HSE06-D3(BJ)": -1.03, "optB88-vdW": -0.7, "rev-vdW-DF2": -0.74}, "agreement": "The slab's 4 methods with dispersion agree on the sign, and span 0.33 eV, or 42% of r²SCAN+rVV10's value."}], "states": [{"state": "the reaction's top", "energy_eV": 0.37, "lengths_Å": {"Si110–Cl147": 2.35, "Mo146–O108": 1.75, "Si110–O108": 1.97, "Mo146–Cl147": 2.58}, "height_of_its_Mo_above_the_undisturbed_layer's_highest_heavy_atom_Å": -0.4, "other_changes_among_the_surface's_own_bonds": "Al75–N138 formed, and Al75–O79 parted", "bonded_neighbours_Å": {"O108": "Mo146 1.75, Si110 1.97", "Si110": "N120 1.76, C111 1.88, C115 1.89, O108 1.97, Cl147 2.35", "Mo146": "O108 1.75, Cl151 2.29, Cl148 2.32, Cl149 2.34, Cl150 2.44, Cl147 2.58", "Cl147": "Si110 2.35, Mo146 2.58"}, "bader_charges_e": {"O108": -1.04, "Si110": 3.0, "Mo146": 2.23, "Cl147": -0.67}, "moments_muB": {"cell": 1.0, "Mo146": 0.83}, "gap_eV": {"r²SCAN+rVV10": 1.39, "HSE06-D3(BJ)": 2.61}, "dipole_e_Å": -0.9}, {"state": "the products on the surface", "energy_eV": -1.2, "lengths_Å": {"Si110–Cl147": 2.1, "Mo146–O108": 1.73, "Si110–O108": 6.22, "Mo146–Cl147": 5.17}, "height_of_its_Mo_above_the_undisturbed_layer's_highest_heavy_atom_Å": -1.4, "bonded_neighbours_Å": {"O108": "Mo146 1.73, Al73 1.95", "Si110": "N120 1.72, C111 1.86, C115 1.86, Cl147 2.10", "Mo146": "O108 1.73, Cl150 2.25, Cl149 2.28, Cl151 2.35, Cl148 2.37", "Cl147": "Si110 2.10"}, "bader_charges_e": {"O108": -1.06, "Si110": 3.02, "Mo146": 2.22, "Cl147": -0.81}, "moments_muB": {"cell": 1.0, "Mo146": 0.78}, "gap_eV": {"r²SCAN+rVV10": 0.68, "HSE06-D3(BJ)": 1.72}, "dipole_e_Å": -0.79}, {"state": "the surface without what leaves", "energy_eV": -0.78, "lengths_Å": {"Mo146–O108": 1.72}, "height_of_its_Mo_above_the_undisturbed_layer's_highest_heavy_atom_Å": -1.1, "bonded_neighbours_Å": {"O108": "Mo146 1.72, Al73 1.94", "Mo146": "O108 1.72, Cl150 2.28, Cl149 2.28, Cl151 2.33, Cl148 2.38"}, "bader_charges_e": {"O108": -1.05, "Mo146": 2.23}, "moments_muB": {"cell": 1.0, "Mo146": 0.79}, "gap_eV": {"r²SCAN+rVV10": 0.89, "HSE06-D3(BJ)": 1.91}, "dipole_e_Å": -0.73}], "notes_on_the_results": {"doubts": ["Its saddle wasn't followed down to the reactants and the products.", "Bonds that the equation doesn't show have changed in the reaction's top (Al73–O108 parted), and its energy includes that."]}}, {"sort": "the whole precursor's entry between the inhibitors, to bind there", "equation": "MoCl₅ → MoCl₅*, between the inhibitors"}], "rates": {"celsius": [250, 400, 550], "gas_pressure_Pa": 10, "log10_collisions_with_a_site_per_second": [4.1, 4.1, 4.0], "the_whole_molecule": {"vibrations": "estimated", "entropy_of_adsorption_J_per_mol_K_at_400_C_and_1_bar": -166, "desorption": {"log10_prefactor_per_second_at_400_C": 16.5, "arrhenius_activation_energy_eV_at_400_C": {"r²SCAN+rVV10": 0.53, "rev-vdW-DF2": 0.47, "optB88-vdW": 0.69, "HSE06-D3(BJ)": 0.51}, "log10_rate_constant_per_second": {"r²SCAN+rVV10": [11.4, 12.6, "at once"], "rev-vdW-DF2": [12.0, 13.0, "at once"], "optB88-vdW": [9.9, 11.4, 12.3], "HSE06-D3(BJ)": [11.6, 12.7, "at once"], "spread": [2.1, 1.6, null]}}, "log10_share_of_sites_taken_if_it_did_not_react": {"r²SCAN+rVV10": [-7.2, -8.5, -9.2], "rev-vdW-DF2": [-7.8, -8.9, -9.6], "optB88-vdW": [-5.7, -7.3, -8.3], "HSE06-D3(BJ)": [-7.4, -8.6, -9.3], "spread": [2.1, 1.6, 1.3]}}, "reactions": [{"equation": "O–H* + MoCl₅ → O–MoCl₄* + HCl"}, {"equation": "O–[C₄H₁₂NSi]* + MoCl₅ → O–MoCl₄* + [C₄H₁₂NSi]Cl, where the inhibitor's group is in square brackets", "vibrations": "estimated", "over_its_transition_state_from_the_bound_molecule": {"log10_prefactor_per_second_at_400_C": 11.5, "log10_rate_constant_per_second": {"r²SCAN+rVV10": [1.9, 4.0, 5.4], "rev-vdW-DF2": [1.3, 3.6, 5.0], "optB88-vdW": [1.6, 3.8, 5.2], "HSE06-D3(BJ)": [3.6, 5.3, 6.5], "spread": [2.3, 1.7, 1.5]}}, "log10_rate_per_site_per_second_if_it_were_the_only_reaction": {"r²SCAN+rVV10": [-5.3, -4.4, -3.8], "rev-vdW-DF2": [-6.5, -5.4, -4.6], "optB88-vdW": [-4.2, -3.5, -3.1], "HSE06-D3(BJ)": [-3.8, -3.3, -2.9], "spread": [2.7, 2.1, 1.7]}}, {"equation": "MoCl₅ → MoCl₅*, between the inhibitors"}]}}, "on_the_layer_with_one_molecule_missing": {"the_layer_alone": {"room_above_the_roomiest_site_Å": 4.9, "gap_eV": {"r²SCAN+rVV10": 3.9, "HSE06-D3(BJ)": 4.78}, "band_edges_from_the_vacuum_eV": {"r²SCAN+rVV10": {"highest_filled": -5.75, "lowest_empty": -1.85}, "HSE06-D3(BJ)": {"highest_filled": -6.41, "lowest_empty": -1.63}}, "dipole_e_Å": -0.07}, "binding": {"value": {"quantity": "adsorption energy of the whole precursor, which is negative where it binds", "eV": {"r²SCAN+rVV10": -1.7, "HSE06-D3(BJ)": -1.79, "optB88-vdW": -1.74, "rev-vdW-DF2": -1.49}, "agreement": "The slab's 4 methods with dispersion agree on the sign, and span 0.30 eV, or 18% of r²SCAN+rVV10's value."}, "held_by": "bonding of its Mo to the face's O and hydrogen bonding of its Cl to the face's H", "shortest_distances_Å": {"its Cl to the face's H": 2.52, "its Mo to the face's O": 2.15}, "height_of_its_Mo_above_the_undisturbed_layer's_highest_heavy_atom_Å": -0.2, "bader_charge_of_the_bound_molecule_e": -0.18}, "reactions": [{"sort": "scission of its Mo–Cl bond", "equation": "MoCl₅ → MoCl₄* + Cl*"}, {"sort": "exchange of its Cl with the face's O–H", "equation": "O–H* + MoCl₅ → O–MoCl₄* + HCl", "outcome": "DFT converged a saddle, which in the learned potential leads from the whole precursor to the products. On the way in between the inhibitors, the potential found no hump that lay above both its own top of the reaction and a level 1.1 eV under the gas.", "values": [{"quantity": "energy of the saddle, from the layer and the gas apart", "eV": {"r²SCAN+rVV10": -1.22, "HSE06-D3(BJ)": -1.35, "optB88-vdW": -1.24, "rev-vdW-DF2": -1.01}, "agreement": "The slab's 4 methods with dispersion agree on the sign, and span 0.34 eV, or 28% of r²SCAN+rVV10's value."}, {"quantity": "barrier, from the bound precursor to the saddle", "eV": {"r²SCAN+rVV10": 0.48, "HSE06-D3(BJ)": 0.44, "optB88-vdW": 0.5, "rev-vdW-DF2": 0.48}, "agreement": "The slab's 4 methods with dispersion span 0.06 eV, or 12% of r²SCAN+rVV10's value."}, {"quantity": "that top less the same reaction's on the clean face, each from its own reactants apart, in its own cell and at its own best site, which needn't be the same one", "eV": {"r²SCAN+rVV10": 0.1, "HSE06-D3(BJ)": 0.09, "optB88-vdW": -0.01, "rev-vdW-DF2": 0.01}, "agreement": "The slab's 4 methods with dispersion lie on both sides of zero, and span 0.11 eV, about a value near zero."}, {"quantity": "reaction energy with all the products on the surface, from the layer and the gas apart", "eV": {"r²SCAN+rVV10": -2.02, "HSE06-D3(BJ)": -2.36, "optB88-vdW": -2.09, "rev-vdW-DF2": -1.83}, "agreement": "The slab's 4 methods with dispersion agree on the sign, and span 0.53 eV, or 26% of r²SCAN+rVV10's value."}, {"quantity": "reaction energy with its last product in the gas, from the layer and the gas apart", "eV": {"r²SCAN+rVV10": -1.6, "HSE06-D3(BJ)": -1.9, "optB88-vdW": -1.58, "rev-vdW-DF2": -1.4}, "agreement": "The slab's 4 methods with dispersion agree on the sign, and span 0.50 eV, or 31% of r²SCAN+rVV10's value."}], "states": [{"state": "the reaction's top", "energy_eV": -1.22, "lengths_Å": {"H107–Cl130": 1.51, "Mo129–O106": 1.88, "O106–H107": 1.25, "Mo129–Cl130": 2.92}, "height_of_its_Mo_above_the_undisturbed_layer's_highest_heavy_atom_Å": -0.6, "other_changes_among_the_surface's_own_bonds": "O69–H108 formed, and O79–H108 parted", "bonded_neighbours_Å": {"O106": "H107 1.25, Al75 1.86, Mo129 1.88", "H107": "O106 1.25, Cl130 1.51", "Mo129": "O106 1.88, Cl133 2.23, Cl134 2.25, Cl131 2.31, Cl132 2.38, Cl130 2.92", "Cl130": "H107 1.51, Mo129 2.92"}, "bader_charges_e": {"O106": -1.21, "H107": 0.51, "Mo129": 2.21, "Cl130": -0.57}, "moments_muB": {"cell": 1.0, "Mo129": 0.8}, "gap_eV": {"r²SCAN+rVV10": 0.82, "HSE06-D3(BJ)": 1.79}, "dipole_e_Å": -0.63}, {"state": "the products on the surface", "energy_eV": -2.02, "lengths_Å": {"H107–Cl130": 1.31, "Mo129–O106": 1.74, "O106–H107": 3.52, "Mo129–Cl130": 4.49}, "height_of_its_Mo_above_the_undisturbed_layer's_highest_heavy_atom_Å": -0.9, "other_changes_among_the_surface's_own_bonds": "O69–H108 formed, and O79–H108 parted", "bonded_neighbours_Å": {"O106": "Mo129 1.74, Al75 1.86", "H107": "Cl130 1.31", "Mo129": "O106 1.74, Cl131 2.26, Cl132 2.26, Cl133 2.32, Cl134 2.44", "Cl130": "H107 1.31"}, "bader_charges_e": {"O106": -1.07, "H107": 0.36, "Mo129": 2.23, "Cl130": -0.39}, "moments_muB": {"cell": 1.0, "Mo129": 0.79}, "gap_eV": {"r²SCAN+rVV10": 1.34, "HSE06-D3(BJ)": 2.52}, "dipole_e_Å": -0.63}, {"state": "the surface without what leaves", "energy_eV": -1.6, "lengths_Å": {"Mo129–O106": 1.73}, "height_of_its_Mo_above_the_undisturbed_layer's_highest_heavy_atom_Å": -0.7, "other_changes_among_the_surface's_own_bonds": "O69–H108 formed, and O79–H108 parted", "bonded_neighbours_Å": {"O106": "Mo129 1.73, Al75 1.88", "Mo129": "O106 1.73, Cl133 2.30, Cl131 2.30, Cl134 2.34, Cl132 2.34"}, "bader_charges_e": {"O106": -1.06, "Mo129": 2.22}, "moments_muB": {"cell": 1.0, "Mo129": 0.8}, "gap_eV": {"r²SCAN+rVV10": 1.57, "HSE06-D3(BJ)": 2.84}, "dipole_e_Å": -0.73}], "positions_Å": {"the reaction's top": "Al75 9.12 2.50 15.65; O106 9.94 2.59 17.32; H107 9.75 1.53 17.97; Mo129 9.78 3.63 18.87; Cl130 9.36 0.76 19.21; Cl131 12.00 3.28 19.45; Cl132 7.49 4.01 18.34; Cl133 10.24 5.77 18.46; Cl134 9.20 3.60 21.05"}}, {"sort": "an attack across the Si–O bond that anchors the inhibitor", "equation": "O–[C₄H₁₂NSi]* + MoCl₅ → O–MoCl₄* + [C₄H₁₂NSi]Cl"}], "rates": {"celsius": [250, 400, 550], "gas_pressure_Pa": 10, "log10_collisions_with_a_site_per_second": [4.1, 4.1, 4.0], "the_whole_molecule": {"vibrations": "estimated", "entropy_of_adsorption_J_per_mol_K_at_400_C_and_1_bar": -193, "desorption": {"log10_prefactor_per_second_at_400_C": 17.9, "arrhenius_activation_energy_eV_at_400_C": {"r²SCAN+rVV10": 1.72, "rev-vdW-DF2": 1.51, "optB88-vdW": 1.75, "HSE06-D3(BJ)": 1.81}, "log10_rate_constant_per_second": {"r²SCAN+rVV10": [1.4, 5.1, 7.4], "rev-vdW-DF2": [3.4, 6.7, 8.7], "optB88-vdW": [1.0, 4.8, 7.2], "HSE06-D3(BJ)": [0.4, 4.4, 6.8], "spread": [3.0, 2.3, 1.9]}}, "log10_share_of_sites_taken_if_it_did_not_react": {"r²SCAN+rVV10": [0.0, -1.0, -3.4], "rev-vdW-DF2": [-0.1, -2.6, -4.7], "optB88-vdW": [0.0, -0.8, -3.1], "HSE06-D3(BJ)": [0.0, -0.5, -2.8], "spread": [0.1, 2.1, 1.9]}}, "reactions": [{"equation": "MoCl₅ → MoCl₄* + Cl*"}, {"equation": "O–H* + MoCl₅ → O–MoCl₄* + HCl", "vibrations": "calculated and from the clean face and estimated", "over_its_transition_state_from_the_bound_molecule": {"log10_prefactor_per_second_at_400_C": 13.2, "arrhenius_activation_energy_eV_at_400_C": {"r²SCAN+rVV10": 0.53, "rev-vdW-DF2": 0.53, "optB88-vdW": 0.55, "HSE06-D3(BJ)": 0.49}, "log10_rate_constant_per_second": {"r²SCAN+rVV10": [8.1, 9.2, 10.0], "rev-vdW-DF2": [8.1, 9.2, 10.0], "optB88-vdW": [8.0, 9.1, 9.9], "HSE06-D3(BJ)": [8.5, 9.5, 10.2], "spread": [0.5, 0.4, 0.3]}}, "log10_reverse_rate_constant_per_second": {"r²SCAN+rVV10": [4.8, 6.3, 7.3], "rev-vdW-DF2": [4.6, 6.2, 7.2], "optB88-vdW": [4.3, 5.9, 7.0], "HSE06-D3(BJ)": [2.8, 4.8, 6.0], "spread": [2.0, 1.5, 1.3]}, "desorption_of_its_by_product": {"log10_prefactor_per_second_at_400_C": 14.8, "arrhenius_activation_energy_eV_at_400_C": {"r²SCAN+rVV10": 0.32, "rev-vdW-DF2": 0.34, "optB88-vdW": 0.41, "HSE06-D3(BJ)": 0.36}, "log10_rate_constant_per_second": {"r²SCAN+rVV10": [11.7, 12.4, 12.9], "rev-vdW-DF2": [11.6, 12.3, 12.8], "optB88-vdW": [10.8, 11.7, 12.3], "HSE06-D3(BJ)": [11.4, 12.2, 12.6], "spread": [0.9, 0.7, 0.6]}}, "log10_chance_that_a_colliding_molecule_reacts_before_it_leaves": {"r²SCAN+rVV10": [0.0, 0.0, 0.0], "rev-vdW-DF2": [0.0, 0.0, 0.0], "optB88-vdW": [0.0, 0.0, 0.0], "HSE06-D3(BJ)": [0.0, 0.0, 0.0], "spread": [0.0, 0.0, 0.0]}, "log10_rate_per_site_per_second_if_it_were_the_only_reaction": {"r²SCAN+rVV10": [4.1, 4.1, 4.0], "rev-vdW-DF2": [4.1, 4.1, 4.0], "optB88-vdW": [4.1, 4.1, 4.0], "HSE06-D3(BJ)": [4.1, 4.1, 4.0], "spread": [0.0, 0.0, 0.0]}}, {"equation": "O–[C₄H₁₂NSi]* + MoCl₅ → O–MoCl₄* + [C₄H₁₂NSi]Cl, where the inhibitor's group is in square brackets", "vibrations": "estimated", "over_its_transition_state_from_the_bound_molecule": {"log10_prefactor_per_second_at_400_C": 13.2, "log10_rate_constant_per_second": {"r²SCAN+rVV10": [4.2, 6.2, 7.5], "rev-vdW-DF2": [5.2, 7.0, 8.1], "optB88-vdW": [5.3, 7.1, 8.2], "HSE06-D3(BJ)": [4.5, 6.5, 7.7], "spread": [1.1, 0.9, 0.7]}}, "log10_rate_per_site_per_second_if_it_were_the_only_reaction": {"r²SCAN+rVV10": [3.9, 4.1, 3.8], "rev-vdW-DF2": [4.1, 3.9, 3.4], "optB88-vdW": [4.1, 4.1, 4.0], "HSE06-D3(BJ)": [4.0, 4.1, 4.0], "spread": [0.2, 0.2, 0.6]}}]}}, "run_times": ["annealing of the layer with the learned potential PET-MAD and D3(BJ), 2 runs (128 to 145 atoms): 451 to 628 s each on 16 vCPUs (AMD EPYC, Intel Xeon).", "search for the precursor's poses on the layer with the learned potential PET-MAD and D3(BJ), 2 runs (134 to 151 atoms): 602 to 1,103 s each on 16 vCPUs (AMD EPYC).", "search for the precursor's reaction in the layer with the learned potential PET-MAD and D3(BJ), 6 runs (134 to 151 atoms): 2,136 to 3,149 s each on 16 vCPUs (AMD EPYC, Intel Xeon).", "r²SCAN+rVV10 relaxation of a molecule in the DFT code, with the learned potential PET-MAD choosing the steps, 4 runs (2 to 19 atoms): 15 to 104 s each on 8 vCPUs (AMD EPYC).", "r²SCAN+rVV10 single point of a molecule in the DFT code, with a search for lower electronic states, 4 runs (2 to 19 atoms): 16 to 63 s each on 8 vCPUs (AMD EPYC).", "r²SCAN+rVV10 relaxation, with the learned potential PET-MAD choosing the steps, 26 runs (115 to 151 atoms): 29 to 465 s each on 16 vCPUs (AMD EPYC, Intel Xeon).", "anneals by molecular dynamics, and relaxations with a learned potential, and not DFT, 8 runs (134 to 151 atoms): 45 to 196 s each on one shared H100.", "r²SCAN+rVV10 single point, with a search for lower electronic states, 21 runs (115 to 151 atoms): 66 to 224 s each on 16 vCPUs (AMD EPYC, Intel Xeon).", "r²SCAN+rVV10 held relaxation, with the learned potential PET-MAD choosing the steps, 2 runs (151 atoms): 290 to 317 s each on 16 vCPUs (AMD EPYC).", "r²SCAN+rVV10 search for a saddle in the DFT code, with the learned potential PET-MAD choosing the steps, 6 runs (134 to 151 atoms): 245 to 664 s each on 16 vCPUs (AMD EPYC, Intel Xeon).", "rev-vdW-DF2 single point, with a search for lower electronic states, 2 runs (128 to 145 atoms): 52 to 54 s each on 16 vCPUs (AMD EPYC).", "optB88-vdW single point, with a search for lower electronic states, 2 runs (128 to 145 atoms): 32 to 51 s each on 16 vCPUs (AMD EPYC).", "HSE06-D3(BJ) single point, with a search for lower electronic states, 2 runs (128 to 145 atoms): 15 to 18 s each on one H200.", "rev-vdW-DF2 single point of a molecule in the DFT code, with a search for lower electronic states, 4 runs (2 to 19 atoms): 15 to 47 s each on 8 vCPUs (AMD EPYC, Intel Xeon).", "optB88-vdW single point of a molecule in the DFT code, with a search for lower electronic states, 4 runs (2 to 19 atoms): 11 to 51 s each on 8 vCPUs (AMD EPYC, Intel Xeon).", "HSE06-D3(BJ) single point of a molecule in the DFT code, with a search for lower electronic states, 3 runs (6 to 19 atoms): 11 to 17 s each on one H200.", "HSE06-D3(BJ) single point of a molecule in the DFT code, with a search for lower electronic states (2 atoms): 14 s on 8 vCPUs (AMD EPYC).", "rev-vdW-DF2 single points on 10 structures in the DFT code, with a search for lower electronic states (151 atoms): 1,111 s on 16 vCPUs (AMD EPYC).", "optB88-vdW single points on 10 structures in the DFT code, with a search for lower electronic states (151 atoms): 960 s on 16 vCPUs (AMD EPYC).", "HSE06-D3(BJ) single points on 10 structures in the DFT code, with a search for lower electronic states (151 atoms): 192 s on one H200.", "r²SCAN+rVV10 force constants by finite differences in the DFT code, 4 runs (128 to 151 atoms): 263 to 1,288 s each on 16 vCPUs (AMD EPYC).", "r²SCAN+rVV10 force constants by finite differences in the DFT code (6 atoms): 446 s on 8 vCPUs (AMD EPYC).", "rev-vdW-DF2 single points on 9 structures in the DFT code, with a search for lower electronic states (134 atoms): 1,105 s on 16 vCPUs (AMD EPYC).", "optB88-vdW single points on 9 structures in the DFT code, with a search for lower electronic states (134 atoms): 969 s on 16 vCPUs (AMD EPYC).", "HSE06-D3(BJ) single points on 9 structures in the DFT code, with a search for lower electronic states (134 atoms): 177 s on one H200."]}